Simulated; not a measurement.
{"formula": "BaSr2F8", "space_group": "Cm", "property": "band gap", "method": {"name": "HSE06, without phonons or spin–orbit coupling", "program": "dft", "known_error": "We have no test on such magnets, and in our tests on 44 magnetic insulators of 3d metals HSE06 missed the measured gap by 0.7 eV on average."}, "notes": ["The least direct gap is taken within one spin.", "HSE06's band edges were sought on its k-mesh, at points where the ground state's bands lie at or near their edges, and where its own levels pointed to a narrower gap. So a place that symmetry doesn't fix is usually taken from those bands, and is only rough.", "Coordinates of k are in the reciprocal axes of the conventional cell.", "The remaining notes are on the crystal's structure and ground state.", "r²SCAN can choose the wrong magnetic order, or give one to a crystal that really has none."], "caution": "The crystal's structure or ground state is in some doubt; see the notes after the results.", "structure": {"cell": {"a": 7.484, "b": 11.057, "c": 4.269, "beta": 95.5}, "sites": [["Ba", "2a", 0, 0, 0], ["Sr", "4b", 0.0413, 0.316, 0.4927], ["F", "2a", 0.4524, 0, 0.1429], ["F", "2a", 0.6298, 0, 0.838], ["F", "4b", 0.0985, 0.2299, 0.0045], ["F", "4b", 0.2333, 0.0885, 0.5423], ["F", "4b", 0.3563, 0.3666, 0.479]], "relaxed_in": "r²SCAN", "starting_structure": "a calculated one from the Alexandria database"}, "values": {"band_gap_eV": 3.07, "gap_type": "indirect", "valence_top_at": "near k = (0.47, 0, 0.02)", "conduction_bottom_at": "zone-boundary point k = (0, 1, 0)", "least_direct_gap_eV": 3.11, "least_direct_gap_at": "near k = (0.22, 1, 0.03)", "sizes_of_the_largest_moments_within_atomic_spheres_μB": {"F": 0.52}}, "ground_state": {"method": "r²SCAN", "program": "dft", "energy_above_hull_meV_per_atom": 71, "band_gap_eV": 1.33, "magnetic_order": "ferromagnetic", "kind_of_order_is_decided_in_this_method": false}, "notes_on_the_results": {"notes": ["Both edges belong to the minority spin.", "The remaining notes are on the crystal's structure and ground state.", "The magnetic order is undecided, since the lowest states are too close to rank with confidence."]}, "run_times": {"this_property": ["HSE06 single point with band energies (11 atoms, 45 k-points, bands at 9 k-points, spin-polarised): 36 s on 16 vCPUs (AMD EPYC)."]}}